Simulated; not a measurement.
{"formula": "BaZn3(BO3)2F2", "space_group": "P-3", "property": "effective masses", "method": {"name": "r²SCAN without spin–orbit coupling or phonons, as the bare bands' conductivity masses, averaged over each edge's carriers at 300 K", "program": "The DFT code and BoltzTraP2 26.3.1", "known_error": "We have no test on bands as narrow as its holes', whose masses depend strongly on the functional, and whose real carriers often hop as small polarons, while in our tests the electrons' masses of 12 semiconductors were 8% off HSE06's."}, "notes": ["A carrier's mass is the harmonic mean over directions.", "The distance to the next band is the least at one k-point, among the states within 0.1 eV of the edge.", "Values are capped at 50 mₑ. A heavier mass is only rough, and the interpolation's noise can make it far too light.", "Coordinates of k are in the reciprocal axes of the conventional cell.", "The remaining notes are on the crystal's structure and ground state.", "The gap in r²SCAN is typically 20 to 30% too narrow, by our tests."], "values": {"electron_mass_mₑ": 0.46, "electron_masses_by_direction_mₑ": {"in the ab plane": 0.44, "along c": 0.51}, "electron_density_of_states_mass_mₑ": 0.46, "effective_density_of_conduction_states_at_300_K_per_cm3": 7.7e+18, "conduction_bottom_at": "Γ", "distance_to_the_next_conduction_band_eV": 2.27, "hole_mass_mₑ": 3.7, "hole_masses_by_direction_mₑ": {"in the ab plane": 2.5, "along c": "over 50"}, "hole_density_of_states_mass_mₑ": 16, "effective_density_of_valence_states_at_300_K_per_cm3": 1.6e+21, "valence_top_at": "near k = (0.4, 0.2, 0.33)", "distance_to_the_next_valence_band_eV": 0.0}, "structure": {"cell": {"a": 4.89, "c": 7.695}, "sites": [["Ba", "1a", 0, 0, 0], ["Zn", "1b", 0, 0, 0.5], ["Zn", "2d", "1/3", "2/3", 0.289], ["B", "2d", "1/3", "2/3", 0.6718], ["O", "6g", 0.0721, 0.3683, 0.67], ["F", "2d", "1/3", "2/3", 0.0318]], "relaxed_in": "r²SCAN", "starting_structure": "a calculated one from the Open Quantum Materials Database"}, "ground_state": {"method": "r²SCAN", "program": "dft", "energy_above_hull_meV_per_atom": 12, "magnetic_order": "none"}, "notes_on_the_results": {"notes": ["Holes, whose edge lies at a point near k = (0.4, 0.2, 0.33): 2.50 mₑ in the ab plane and 160 along c, with a harmonic mean of 3.71. Their density-of-states mass, with all bands and valleys, is 16.2 mₑ. At the edge's own wavevector, the next band lies 0.14 eV lower. Among the states within 0.1 eV of the edge, that vertical distance falls to zero."]}, "run_times": {"this_property": ["r²SCAN single point with band energies, 2 runs (14 atoms, 75 k-points): 8 s (bands at 1 k-point) and 13 s (bands at 68 k-points) on 4 vCPUs (AMD EPYC).", "r²SCAN single point with band energies, 4 runs (14 atoms, 75 k-points): from 9 s (bands at 296 k-points) to 18 s (bands at 320 k-points) on 16 vCPUs (AMD EPYC), summing to 46 s.", "BoltzTraP2, band interpolation and Boltzmann transport (14 atoms, 4 bands, 581 irreducible k-points): 7 s on 4 vCPUs (Intel Xeon).", "Together these used 14 vCPU-minutes."]}}